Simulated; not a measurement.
{"formula": "Cs2CaCu2Cl6", "space_group": "C2/m", "property": "orbital make-up of the electronic states", "method": {"name": "r²SCAN+rVV10, with Löwdin's projections of the states", "program": "our DFT code", "known_error": "In our tests on 61 crystals, our DFT code and VASP agreed within 0.05 eV on a centre and 1 point on a share nine times in ten, but another choice of orbitals often changes a share by 10 to 60% of itself, and typically moves a centre by 0.1 eV, or by 0.3 for an early metal's d and 0.7 for a metal's p."}, "notes": ["Our DFT code projects the states on free atoms' orbitals, made orthogonal by Löwdin's method, and our own script averages over energy, so counts and shares are approximate.", "A shell's centre is the mean energy of the middle 80% of its filled states, over all its element's atoms, and its marks are the means around their 10% and 90% points. Its count includes its share of the bonds, so a formally empty shell has one too.", "Energies are from the valence-band top, and states are counted down to −12 eV, or −17 for Cs 5p and Cl 3p. A shell may have gaps between its marks, so its centre is a mean and needn't be a level. Weight in a distant band can pull a mark far out, and the centre too.", "The shares of the highest filled and the lowest empty state are means over any states that are degenerate with them. Those within 0.3 eV can differ, since a flatter band nearby can outweigh that state.", "The empty d shell of Ca is projected on for the shares, and not for the counts.", "The empty d shell of Cs isn't projected on, so the other atoms' shares take in part of that weight.", "The d shell of Ca is wide enough to take in part of the neighbours' states, so its weight in the filled states can be too high.", "These states are calculated without spin–orbit coupling, which would split Cs 5p.", "The remaining notes are on the crystal's structure and ground state.", "r²SCAN binds monovalent Cu in halides too weakly against divalent Cu and the metal, by 0.3 to 0.5 eV for each Cu atom in our tests against measurement. So it makes the real CuCl, CuBr and CuI unstable, and halides with less Cu too stable.", "r²SCAN+rVV10 puts Cu's and Ag's filled d levels too high, so such a compound's gap is typically 1 to 2 eV too narrow, and can close."], "caution": "Some of these results are doubtful; see the notes after them.", "values": {"filled_shells": {"Cs 5p": {"electrons_per_atom": 6.0, "centre_eV": -8.08, "lower_mark_eV": -8.2, "upper_mark_eV": -8.0}, "Cu 3d": {"electrons_per_atom": 9.8, "centre_eV": -0.81, "lower_mark_eV": -3.1, "upper_mark_eV": -0.1}, "Cl 3p": {"electrons_per_atom": 5.7, "centre_eV": -3.56, "lower_mark_eV": -4.8, "upper_mark_eV": -2.0}}, "shares_within_0.3_eV_of_the_valence_band_top_percent": {"Cu 3d": 77, "Cl 3p": 19, "Ca 3d": 1, "the rest": 3}, "shares_within_0.3_eV_of_the_conduction_band_bottom_percent": {"Cl 3p": 9, "Cu 3d": 5, "Ca 3d": 2, "the rest": 83}, "shares_of_the_highest_filled_state_percent": {"Cu 3d": 73, "Cl 3p": 25, "the rest": 2}, "shares_of_the_lowest_empty_state_percent": {"Cl 3p": 6, "Cu 3d": 6, "Ca 3d": 2, "the rest": 86}}, "structure": {"cell": {"a": 12.938, "b": 7.467, "c": 7.565, "beta": 122.29}, "sites": [["Cs", "4i", 0.2383, 0, 0.7202], ["Ca", "2a", 0, 0, 0], ["Cu", "4i", 0.4377, 0, 0.2965], ["Cl", "4i", 0.2465, 0, 0.2224], ["Cl", "8j", 0.0193, 0.2457, 0.2759]], "relaxed_in": "r²SCAN+rVV10", "starting_structure": "a calculated one from the Alexandria database"}, "ground_state": {"method": "r²SCAN+rVV10", "program": "our DFT code", "energy_above_hull_meV_per_atom": 38, "magnetic_order": "none"}, "notes_on_the_results": {"notes": ["The highest energy at which Cs 5p holds most of the states is −7.97 eV, and the next band begins 2.15 eV above that.", "The rest of the states lies in shells that aren't named, such as most elements' outer s, or in no orbital, as between the atoms. At the conduction-band bottom it is so large that the named shells are a poor description. Most metals' empty p shells aren't projected on, so their neighbours' counts and shares take in part of that weight."]}, "run_times": {"this_property": ["Our DFT code, r²SCAN+rVV10 single point with density of states, 2 runs (11 atoms, 100 k-points, 900-point k-mesh for the density of states): 58 to 60 s each on 16 vCPUs (Intel Xeon).", "Of these, the runs added for the analysis of the shells (methods run: r²SCAN+rVV10) used 16 vCPU-minutes.", "Of these, the runs added for the analysis of the band edges (methods run: r²SCAN+rVV10) used 15 vCPU-minutes.", "A calculation may also rest on runs that weren't added for it."]}}